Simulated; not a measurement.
{"formula": "CdFePa2O8", "space_group": "I-4", "property": "orbital make-up of the electronic states", "method": {"name": "r²SCAN, with Löwdin's projections of the states", "program": "our DFT code", "known_error": "In our tests on 61 crystals, our DFT code and VASP agreed within 0.05 eV on a centre and 1 point on a share nine times in ten, but another choice of orbitals often changes a share by 10 to 60% of itself, and typically moves a centre by 0.1 eV, or by 0.3 for an early metal's d and 0.7 for a metal's p."}, "notes": ["Our DFT code projects the states on free atoms' orbitals, made orthogonal by Löwdin's method, and our own script averages over energy, so counts and shares are approximate.", "A shell's centre is the mean energy of the middle 80% of its filled states, over all its element's atoms, and its marks are the means around their 10% and 90% points. Its count includes its share of the bonds, so a formally empty shell has one too.", "What a shell has below the lowest energy that is counted, as in the 2s bands of N, O and F, is left out, so its count can be short.", "In our tests against measurement (in arXiv:1505.05245 and arXiv:2007.11150), r²SCAN put the d states of Zn and Cd 1.6 to 3.2 eV too high.", "Energies are from the valence-band top, and states are counted down to −12 eV, or −17 for Cd 4d. A shell may have gaps between its marks, so its centre is a mean and needn't be a level. Weight in a distant band can pull a mark far out, and the centre too.", "In reality the 5f states of Pa are much changed by spin–orbit coupling and by correlation, which are left out, so their figures are only a rough guide.", "The shares of the highest filled and the lowest empty state are means over any states that are degenerate with them. Those within 0.3 eV can differ, since a flatter band nearby can outweigh that state.", "The rest of the states lies in shells that aren't named, such as most elements' outer s, or in no orbital, as between the atoms. Most metals' empty p shells aren't projected on, so their neighbours' counts and shares take in part of that weight.", "The d shell of Pa is wide enough to take in part of the neighbours' states, so its weight in the filled states can be too high.", "The remaining notes are on the crystal's structure and ground state.", "Few compounds of Pa have been made, so a missing competing phase is likelier than usual.", "With spin–orbit coupling a gap in r²SCAN is usually too narrow, so it needn't be nearer the real one than the gap without.", "r²SCAN can choose the wrong magnetic order, or give one to a crystal that really has none."], "caution": "The crystal's structure or ground state is in some doubt; see the notes after the results.", "values": {"filled_shells": {"Cd 4d": {"electrons_per_atom": 9.9, "centre_eV": -6.47, "lower_mark_eV": -6.7, "upper_mark_eV": -4.5}, "Fe 3d": {"electrons_per_atom": 5.7, "centre_eV": -3.86, "lower_mark_eV": -5.4, "upper_mark_eV": -0.6}, "Pa 6d": {"electrons_per_atom": 1.5, "centre_eV": -3.47, "lower_mark_eV": -5.3, "upper_mark_eV": -1.5}, "Pa 5f": {"electrons_per_atom": 1.4, "centre_eV": -2.05, "lower_mark_eV": -4.0, "upper_mark_eV": -0.6}, "O 2p": {"electrons_per_atom": 4.7, "centre_eV": -2.35, "lower_mark_eV": -4.7, "upper_mark_eV": -0.6}}, "shares_within_0.3_eV_of_the_valence_band_top_percent": {"O 2p": 69, "Fe 3d": 19, "Pa 5f": 5, "Pa 6d": 1, "Cd 4d": 1, "the rest": 5}, "shares_within_0.3_eV_of_the_conduction_band_bottom_percent": {"O 2p": 49, "Fe 3d": 34, "Pa 5f": 10, "Pa 6d": 2, "the rest": 5}, "shares_of_the_highest_filled_state_percent": {"O 2p": 75, "Fe 3d": 16, "Pa 5f": 2, "Pa 6d": 1, "Cd 4d": 1, "the rest": 5}, "shares_of_the_lowest_empty_state_percent": {"O 2p": 47, "Fe 3d": 35, "Pa 5f": 10, "Pa 6d": 2, "the rest": 5}}, "structure": {"cell": {"a": 5.32, "c": 10.865}, "sites": [["Cd", "2a", 0, 0, 0], ["Fe", "2c", 0, 0.5, 0.25], ["Pa", "2b", 0, 0, 0.5], ["Pa", "2d", 0, 0.5, 0.75], ["O", "8g", 0.1778, 0.2547, 0.325], ["O", "8g", 0.1843, 0.31, 0.588]], "relaxed_in": "r²SCAN", "starting_structure": "a calculated one from the Alexandria database"}, "ground_state": {"method": "r²SCAN", "program": "our DFT code", "energy_above_hull_meV_per_atom": 91, "magnetic_order": "antiferromagnetic"}, "notes_on_the_results": {"notes": ["The remaining notes are on the crystal's structure and ground state.", "Without a U, the gap in r²SCAN of a compound with moments on an open d shell can be several times too narrow."]}, "run_times": {"this_property": ["Our DFT code, r²SCAN single point with density of states (24 atoms, 90 k-points, 720-point k-mesh for the density of states, spin-polarised): 14 min on 16 vCPUs (Intel Xeon)."]}}